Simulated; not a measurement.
{"formula": "YOsPO", "space_group": "P4/nmm", "property": "Bader charges", "method": {"name": "r²SCAN, with Bader's analysis of the density", "program": "our DFT code", "known_error": "In our tests on over 100 crystals, our DFT code's and VASP's mean charges of an element differed by 0.01 e in the median, and by about 0.3 e at most, in perchlorates, where our DFT code's match a calculation with all the electrons."}, "notes": ["A Bader charge is not an oxidation state: in a salt it's usually smaller, and in an alloy it also counts how the atoms share the space.", "Our own script averages the atoms' charges, and gives any maximum of the density on a bond between two like atoms of a non-metal or metalloid to those atoms.", "Electrons between the atoms, as in an electride, count as an atom's unless the density has a maximum there.", "The values leave out spin–orbit coupling."], "values": {"mean_charges_e": {"Y": 2.15, "Os": -0.29, "P": -0.44, "O": -1.43}, "mean_basin_volumes_Å3": {"Y": 13.3, "Os": 18.4, "P": 17.9, "O": 13.1}}, "structure": {"origin_choice": 2, "cell": {"a": 3.98, "c": 7.919}, "sites": [["Y", "2c", 0.25, 0.25, 0.367], ["Os", "2a", 0.75, 0.25, 0], ["P", "2c", 0.25, 0.25, 0.8464], ["O", "2b", 0.75, 0.25, 0.5]], "relaxed_in": "r²SCAN", "starting_structure": "a calculated one from the Open Quantum Materials Database"}, "ground_state": {"method": "r²SCAN", "program": "our DFT code", "energy_above_hull_meV_per_atom": 14, "magnetic_order": "none"}, "run_times": {"this_property": ["Our DFT code, r²SCAN single point with Bader charges (8 atoms, 810 k-points): 35 s on 4 vCPUs (Intel Xeon)."]}}